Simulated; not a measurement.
{"title": "an adsorbed RuCl₃ taking Cl from the terrace, and leaving as RuCl₄, on Ru(10-10) with 1 Cl on the cell's terrace", "sort": "a metal adatom's uptake of a ligand, and its desorption", "process": "chemical etching, by neutral molecules or atoms in a vacuum, with no ions, light or solvent", "equation": "*RuCl₃ + *Cl → RuCl₄(g)", "notation": "A star marks an atom or group that is bound to the metal, and (g) one molecule in the gas. The adatom is written with every ligand that touches it, whether or not that also touches the terrace.", "surface": "Ru(10-10), with one Ru adatom as *RuCl₃, and 1 further Cl on the terrace in each cell (1.1 per nm²). A learned potential relaxed 240 arrangements, and DFT 3 of the lowest that have just those ligands on the adatom, a further Cl near it and a whole terrace. The lowest that kept those ligands and the terrace in DFT is used, and another form may be lower.", "series": [{"series": "A metal's adatom takes a ligand from the terrace and desorbs (the element that it takes: Cl; the atoms of that element that it already has: 3; its other ligands, which are O atoms: 0; the atoms of that element on the cell's terrace: 1)", "what_changes": "the metal and its face", "here": "Ru on Ru(10-10)"}, {"series": "A metal's adatom takes a ligand from the terrace and desorbs (the metal and its face: Ru on Ru(10-10); the atoms of that element that it already has: 3; its other ligands, which are O atoms: 0; the atoms of that element on the cell's terrace: 1)", "what_changes": "the element that it takes", "here": "Cl"}, {"series": "A metal's adatom takes a ligand from the terrace and desorbs (the metal and its face: Ru on Ru(10-10); the element that it takes: Cl; its other ligands, which are O atoms: 0; the atoms of that element on the cell's terrace: 1)", "what_changes": "the atoms of that element that it already has", "here": 3}, {"series": "A metal's adatom takes a ligand from the terrace and desorbs (the metal and its face: Ru on Ru(10-10); the element that it takes: Cl; the atoms of that element that it already has: 3; its other ligands, which are O atoms: 0)", "what_changes": "the atoms of that element on the cell's terrace", "here": 1}], "method": {"slab": "The slab was cut from the bulk crystal, with 8 atomic layers. The lowest 4 are held at the bulk's places. For this record DFT relaxed all but the 32 held atoms of the slab's 69 (Ru₆₅Cl₄), in a periodic cell of 10.79 by 10.07 Å at 122° (0.92 nm²) that is 22.5 Å high.", "dft": "Plane-wave PAW DFT, with a cutoff of 510 eV (around which the plane waves fade out), a 3×3 mesh of k-points centred on Γ, Gaussian smearing of 0.2 eV and a dipole correction. Each gas is one molecule in a box, at the same cutoff. Structures were converged on r²SCAN+rVV10's own forces, to 0.03 eV/Å unless a doubt says otherwise, by our optimiser, in which a learned potential only chooses the next point. Each energy is then a single point with a search for lower electronic states, magnetic ones included.", "search": "Paths were searched with the potential PET-MAD (PET-MAD-S 1.6, learned from r²SCAN without spin), with D3(BJ) added. From 2 choices of reacting atoms it relaxed 96 poses with the bonds half made, tried to climb from 5 of them to saddles, and drove the bonds from 10 other starts, and found 14 paths, repeats included. The choices were of these sorts: with Cl pulled along the terrace; with Cl pulled off the terrace. 3 of the lowest paths were then tried in DFT. The record gives the lowest, preferring those without side reactions. Each saddle has a negative curvature in DFT, and was followed down on both sides. A lower path, or another reaction altogether, may exist. Beside those counts, a second search from 24 new starts, with another learned potential, offered DFT one further path. Lastly, a learned potential tried 255 hops, turns and uptakes, in search of a lower route, with any minima that the terrace's symmetry or an exchange of like atoms relates taken as one. That gave none that DFT confirmed as clearly lower.", "zero_point_terms": "They are harmonic, from the vibrations of 9 atoms at and around the reacting bonds, with all the others held.", "warnings": "The optimiser's points go through the program's interface for dynamics, which can warn of a trajectory's energy whenever the search jumps to an unrelated structure. A real change of electronic state at a given structure shows against its single point, and is then listed as a doubt."}, "known_errors": ["This sort of step hasn't been checked against measurements. In a related check of 14 measured bonds of H, O, Cl and I atoms to metals, r²SCAN+rVV10 overbound by a mean 12% (28% in the four with a halogen), where RPBE erred by 5%.", "In 25 such steps whose site and path were searched again, from other seeds and harder, the barrier moved by a mean 0.09 eV (16%). It fell by 0.1 to 0.2 eV in four, and rose by 0.1 to 0.5 eV in six. ", "Energies are electronic ones, extrapolated to no smearing, with no zero-point, thermal or entropy terms and no spin–orbit coupling. They hold for this slab and coverage, and the slab's size wasn't varied for this case.", "The adatom stands for one that a step edge, an ion or earlier etching has supplied, and the cost of making it isn't included. Real metals often etch through a thicker reacted layer, or as dimers and trimers, which weren't calculated."], "doubts": ["The leaving molecule has an open shell, for which semilocal DFT without spin–orbit coupling is less sure. That bears only on the energies to the gas.", "Some of these results are doubtful; see the notes after them."], "reacting_bonds": {"mechanism_searched": "The adatom binds one more Cl, which may also stay bound to the terrace. The path ends at the adsorbed RuCl₄, if that has a minimum, and the desorption is then given only as an energy.", "bonds_to_form": ["Ru65–Cl69"], "bonds_free_to_break_or_stay": ["Ru59–Cl69"]}, "outcome": "One saddle was found on the path. The step's largest rise is from the surface before the step to the products apart. At the path's end the new ligand is on 1 terrace atom.", "values": [{"quantity": "barrier", "definition": "The energy of the saddle less that of the surface before the step.", "eV": {"r²SCAN+rVV10": 0.54, "rev-vdW-DF2": 0.61, "RPBE": 0.54}, "agreement": "The slab's 2 methods with dispersion span 0.07 eV, or 13% of r²SCAN+rVV10's value.", "zero_point_term_to_add_eV": {"r²SCAN+rVV10": -0.01}}, {"quantity": "reverse barrier", "definition": "The energy of the saddle less that of the path's end.", "eV": {"r²SCAN+rVV10": 0.06, "rev-vdW-DF2": 0.05, "RPBE": -0.02}, "agreement": "The slab's 2 methods with dispersion span 0.01 eV.", "zero_point_term_to_add_eV": {"r²SCAN+rVV10": 0.0}}, {"quantity": "largest rise", "definition": "Each method's own largest rise from one state to a later one, between the reactants and the products, among the states that it calculated. In r²SCAN+rVV10 it's from the surface before the step to the products apart.", "eV": {"r²SCAN+rVV10": 8.42, "rev-vdW-DF2": 8.19, "RPBE": 6.01}, "agreement": "The slab's 2 methods with dispersion span 0.23 eV, or 3% of r²SCAN+rVV10's value.", "zero_point_term_to_add_eV": {"r²SCAN+rVV10": -0.02}}, {"quantity": "reaction energy", "definition": "The energy of the products apart less that of the surface before the step. It's negative where the step releases energy. The surface after was relaxed from this path's end, and may not be in its lowest form.", "eV": {"r²SCAN+rVV10": 8.42, "rev-vdW-DF2": 8.19, "RPBE": 6.01}, "agreement": "The slab's 2 methods with dispersion agree on the sign, and span 0.23 eV, or 3% of r²SCAN+rVV10's value. RPBE, without dispersion, has the same sign as r²SCAN+rVV10.", "zero_point_term_to_add_eV": {"r²SCAN+rVV10": -0.02}}, {"quantity": "reaction energy before anything leaves", "definition": "The energy of the path's end less that of the surface before the step. The path's end may not be the adsorbed product's lowest form.", "eV": {"r²SCAN+rVV10": 0.48}, "zero_point_term_to_add_eV": {"r²SCAN+rVV10": -0.01}}, {"quantity": "desorption energy of what leaves", "definition": "The energy of the products apart less that of the path's end. It includes the surface's relaxation afterwards, and no barrier to it was searched for. The path's end may not be the adsorbed product's lowest form.", "eV": {"r²SCAN+rVV10": 7.94, "rev-vdW-DF2": 7.64, "RPBE": 5.45}, "agreement": "The slab's 2 methods with dispersion agree on the sign, and span 0.30 eV, or 4% of r²SCAN+rVV10's value. RPBE, without dispersion, has the same sign as r²SCAN+rVV10.", "zero_point_term_to_add_eV": {"r²SCAN+rVV10": -0.01}}], "rate_constants": {"about": "log₁₀ of rates in s⁻¹ over one saddle at one site, by harmonic transition-state theory. Each takes its method's energies, and r²SCAN+rVV10's quantum vibrations of the atoms that the zero-point terms cover, with those under 50 cm⁻¹ raised to that. The spread is that of the methods with dispersion. It isn't the whole error, since tunnelling, other paths, anharmonic motion and the other atoms' entropy are left out. None is given where a barrier is too low for the theory, or from a molecule that the method binds by under 3kT. They haven't been checked against measurements, and aren't rates of growth or etching.", "tables": [{"of": "From the surface before the step over the saddle. The products lie above this saddle, so the whole step can be far slower.", "rates": [{"celsius": 25, "log10_per_second": {"r²SCAN+rVV10": 3.6, "rev-vdW-DF2": 2.4, "RPBE": 3.5}, "spread_in_decades": 1.2}, {"celsius": 250, "log10_per_second": {"r²SCAN+rVV10": 7.5, "rev-vdW-DF2": 6.8, "RPBE": 7.4}, "spread_in_decades": 0.7}, {"celsius": 600, "log10_per_second": {"r²SCAN+rVV10": 9.6, "rev-vdW-DF2": 9.2, "RPBE": 9.5}, "spread_in_decades": 0.4}]}, {"of": "Backwards from the path's end over the saddle.", "rates": [{"celsius": 25, "log10_per_second": {"r²SCAN+rVV10": 11.3, "rev-vdW-DF2": 11.4, "RPBE": null}, "spread_in_decades": 0.1}, {"celsius": 250, "log10_per_second": {"r²SCAN+rVV10": 11.7, "rev-vdW-DF2": 11.8, "RPBE": null}, "spread_in_decades": 0.1}, {"celsius": 600, "log10_per_second": {"r²SCAN+rVV10": 12.0, "rev-vdW-DF2": 12.0, "RPBE": null}, "spread_in_decades": 0.0}]}]}, "notes": ["A separate search found no form of the adsorbed product that lies more than 0.05 eV below the path's end in r²SCAN+rVV10.", "rev-vdW-DF2's values are less sure, since the program warned of the surface before the step, the saddle and the path's end (unconfirmed state).", "In rev-vdW-DF2 the atoms' moments differ much from r²SCAN+rVV10's in the surface before the step, the saddle, the path's end and the surface after the step.", "RPBE's values are less sure, since the program warned of the surface before the step, the saddle and the path's end (unconfirmed state).", "In RPBE the atoms' moments differ much from r²SCAN+rVV10's in the surface before the step, the saddle, the path's end and the surface after the step."], "states": {"about": "All of these are r²SCAN+rVV10's, unless a key names another method. An atom's number is its place in the cell, and a bonded neighbour is any atom within about 1.3 times the sum of the covalent radii, which at a saddle can be a mere contact. Energies count from the surface before the step, with any arriving gas far away. An imaginary wavenumber is from DFT's curvature along a direction that the optimiser's model gave, so its size is a lower limit. Atoms' moments are Hirshfeld's. Where a molecule has no bound empty level, its LUMO is a state of its box. A d band's centre is taken from 10 eV below the Fermi level to 5 eV above. The dipole is the whole cell's, and is positive where its positive end is on top.", "in_order": [{"state": "the surface before the step", "is": "a minimum", "energy_eV": 0.0, "lengths_Å": {"Ru65–Cl69": 4.53, "Ru59–Cl69": 2.39}, "bonded_neighbours_Å": {"Ru59": "Cl69 2.39, 8 Ru at 2.62 to 2.73", "Ru65": "Cl67 2.48, Cl66 2.52, Cl68 2.61, Ru49 2.52, Ru63 2.59, Ru62 2.60, Ru55 2.67", "Cl69": "Ru59 2.39, Ru57 2.39"}, "bader_charges_e": {"Ru59": 0.14, "Ru65": 0.49, "Cl69": -0.48}, "moments_muB": {"cell": 1.1, "Ru59": 0.54, "Ru65": 1.51, "Cl69": 0.0}, "work_function_eV": 5.12, "d_band_centres_from_the_fermi_level_eV": {"Ru59": -1.8, "Ru65": -1.69}, "cell's_moment_by_method_muB": {"r²SCAN+rVV10": 1.1, "rev-vdW-DF2": 0.2, "RPBE": 0.8}, "dipole_e_Å": -0.12}, {"state": "the path's start", "is": "a minimum", "energy_eV": 0.0, "lengths_Å": {"Ru65–Cl69": 4.53, "Ru59–Cl69": 2.39}}, {"state": "the saddle", "is": "a saddle", "energy_eV": 0.54, "lengths_Å": {"Ru65–Cl69": 3.23, "Ru59–Cl69": 3.65}, "angles_deg": {"Ru59–Cl69–Ru65": 117}, "imaginary_wavenumber_per_cm": 59, "bonded_neighbours_Å": {"Ru59": "8 Ru at 2.58 to 2.70", "Ru65": "Ru49 2.54, Ru62 2.61, Ru63 2.62, Ru55 2.68, Cl67 2.54, Cl66 2.54, Cl68 2.61", "Cl69": "Ru57 2.28"}, "bader_charges_e": {"Ru59": 0.01, "Ru65": 0.55, "Cl69": -0.49}, "moments_muB": {"cell": 1.76, "Ru59": 0.57, "Ru65": 1.71, "Cl69": 0.0}, "work_function_eV": 5.27, "dipole_e_Å": -0.19}, {"state": "the path's end", "is": "a minimum", "energy_eV": 0.48, "lengths_Å": {"Ru65–Cl69": 2.6, "Ru59–Cl69": 4.06}, "bonded_neighbours_Å": {"Ru59": "8 Ru at 2.59 to 2.70", "Ru65": "Ru49 2.53, Ru63 2.63, Ru62 2.63, Ru55 2.72, Cl67 2.60, Cl69 2.60, Cl66 2.62, Cl68 2.63", "Cl69": "Ru57 2.35, Ru65 2.60"}, "bader_charges_e": {"Ru59": -0.01, "Ru65": 0.58, "Cl69": -0.49}, "moments_muB": {"cell": 1.63, "Ru59": 0.62, "Ru65": 1.67, "Cl69": 0.03}, "work_function_eV": 5.23, "dipole_e_Å": -0.17}, {"state": "the surface after the step", "is": "a minimum", "bonded_neighbours_Å": {"Ru59": "8 Ru at 2.60 to 2.70"}, "bader_charges_e": {"Ru59": -0.05}, "moments_muB": {"cell": 0.0, "Ru59": 0.77}, "work_function_eV": 4.86, "cell's_moment_by_method_muB": {"r²SCAN+rVV10": 0.0, "rev-vdW-DF2": 0.0, "RPBE": 0.0}, "dipole_e_Å": 0.01}, {"state": "the leaving gas", "is": "a molecule of RuCl₄", "lengths_Å": {"Ru65–Cl69": 2.23}, "bonded_neighbours_Å": {"Ru65": "Cl66 2.23, Cl69 2.23, Cl68 2.23, Cl67 2.23", "Cl69": "Ru65 2.23"}, "bader_charges_e": {"Ru65": 1.43, "Cl69": -0.36}, "moments_muB": {"molecule": 4.0, "Ru65": 2.68, "Cl66": 0.33, "Cl67": 0.33, "Cl68": 0.33}, "homo_lumo_gap_eV": {"r²SCAN+rVV10": 1.31}}]}, "structures": {"about": "Positions in Å of the reacting groups and the atoms that hold them, with the vacuum along +z. The minima and saddles are r²SCAN+rVV10's. The slab is periodic in its plane, so two bonded atoms may be printed a cell apart.", "the path's start": "Ru49 4.05 5.33 12.98; Ru55 1.35 5.32 13.01; Ru57 5.42 7.43 13.77; Ru59 8.07 7.44 13.74; Ru60 -0.02 3.18 13.74; Ru61 0.01 7.46 13.75; Ru62 2.68 3.18 13.71; Ru63 2.69 7.44 13.74; Ru64 5.40 3.18 13.78; Ru65 2.87 5.30 15.20; Cl66 1.42 7.27 15.83; Cl67 4.87 4.04 15.95; Cl68 1.32 3.28 15.80; Cl69 6.77 7.52 15.74", "the saddle": "Ru49 4.05 5.32 12.99; Ru55 1.34 5.31 13.01; Ru57 5.40 7.47 13.78; Ru59 8.10 7.43 13.70; Ru60 -0.02 3.17 13.74; Ru61 0.00 7.46 13.74; Ru62 2.68 3.18 13.71; Ru63 2.68 7.43 13.73; Ru64 5.40 3.18 13.78; Ru65 2.86 5.30 15.23; Cl66 1.38 7.28 15.82; Cl67 4.79 3.83 15.97; Cl68 1.27 3.31 15.80; Cl69 5.31 7.24 16.04", "the path's end": "Ru49 4.05 5.32 12.99; Ru55 1.35 5.31 13.02; Ru57 5.40 7.46 13.77; Ru59 8.10 7.43 13.70; Ru60 -0.02 3.18 13.74; Ru61 -0.02 7.45 13.74; Ru62 2.68 3.18 13.72; Ru63 2.68 7.45 13.72; Ru64 5.40 3.17 13.76; Ru65 2.90 5.32 15.25; Cl66 1.25 7.27 15.80; Cl67 4.75 3.64 15.97; Cl68 1.24 3.36 15.80; Cl69 4.77 6.98 15.98"}, "notes_on_the_results": {"doubts": ["In r²SCAN+rVV10 this slab is slightly lower with weak magnetic moments, which are probably an artefact of the functional.", "The program warned of the electronic state or energy of the path's end (unconfirmed state).", "The relaxation of the leaving gas ran out of steps, with a largest force of 0.04 eV/Å."]}, "run_times": ["search for an adatom's site with the learned potential PET-MAD and D3(BJ), 2 runs (69 atoms): 571 to 677 s each on 16 vCPUs (AMD EPYC).", "r²SCAN+rVV10 relaxation, with the learned potential PET-MAD choosing the steps, 11 runs (64 to 69 atoms): 187 to 2,303 s each on 16 vCPUs (AMD EPYC 9755, Intel Xeon, Intel Xeon 6975P-C).", "r²SCAN+rVV10 single point, with a search for lower electronic states, 14 runs (64 to 69 atoms): 1,594 to 5,942 s each on 16 vCPUs (AMD EPYC, AMD EPYC 9755, Intel Xeon, Intel Xeon 6975P-C, Intel Xeon Platinum 8259CL).", "r²SCAN+rVV10 relaxations of a molecule in the DFT code, from several shapes and spins (5 atoms): 979 s on 8 vCPUs (AMD EPYC).", "search for the step's paths with the learned potential PET-MAD and D3(BJ) (69 atoms): 491 s on 16 vCPUs (AMD EPYC).", "starts for a second search with the learned potential PET-MAD and D3(BJ) (69 atoms): 230 s on 8 vCPUs (AMD EPYC).", "searches for saddles and their ends with a learned potential, and not DFT, 6 runs (69 atoms): 29 to 91 s each on one shared H100.", "single points on a second search's paths with the learned potential PET-MAD and D3(BJ) (69 atoms): 25 s on 4 vCPUs (AMD EPYC).", "r²SCAN+rVV10 search for saddles and their ends in the DFT code, with the learned potential PET-MAD choosing the steps (69 atoms): 5,291 s on 16 vCPUs (Intel Xeon 6975P-C).", "r²SCAN+rVV10 relaxation of a molecule in the DFT code, with the learned potential PET-MAD choosing the steps, 3 runs (5 atoms): 187 to 207 s each on 8 vCPUs (AMD EPYC, AMD EPYC 9755).", "r²SCAN+rVV10 single point of a molecule in the DFT code, with a search for lower electronic states, 2 runs (5 atoms): 45 to 118 s each on 8 vCPUs (AMD EPYC, AMD EPYC 9755).", "rev-vdW-DF2 single point of a molecule in the DFT code, with a search for lower electronic states (5 atoms): 43 s on 8 vCPUs (AMD EPYC).", "RPBE single point of a molecule in the DFT code, with a search for lower electronic states (5 atoms): 22 s on 8 vCPUs (AMD EPYC).", "rev-vdW-DF2 single point, with a search for lower electronic states, 2 runs (69 atoms): 406 to 719 s each on 16 vCPUs (AMD EPYC, Intel Xeon 6975P-C).", "RPBE single point, with a search for lower electronic states, 2 runs (69 atoms): 414 to 977 s each on 16 vCPUs (Intel Xeon 6975P-C).", "rev-vdW-DF2 single points on 3 structures in the DFT code, with a search for lower electronic states (69 atoms): 2,258 s on 16 vCPUs (AMD EPYC).", "RPBE single points on 3 structures in the DFT code, with a search for lower electronic states (69 atoms): 2,896 s on 16 vCPUs (Intel Xeon).", "r²SCAN+rVV10 force constants by finite differences in the DFT code, 4 runs (64 to 69 atoms): 1,406 to 4,907 s each on 16 vCPUs (AMD EPYC, Intel Xeon 6975P-C).", "r²SCAN+rVV10 force constants by finite differences in the DFT code (5 atoms): 227 s on 8 vCPUs (AMD EPYC).", "relaxations with a learned potential, and not DFT (69 atoms): 1 s on one shared H100.", "r²SCAN+rVV10 rough relaxation of a proposed saddle across its mode in the DFT code, with the learned potential PET-MAD choosing the steps, 2 runs (69 atoms): 1,280 to 1,351 s each on 16 vCPUs (AMD EPYC 9755)."]}